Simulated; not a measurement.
{"formula": "FeIrCl6", "space_group": "P-31c", "property": "orbital make-up of the electronic states", "method": {"name": "r²SCAN+U+rVV10 (U = 2.5 eV on Fe), with Löwdin's projections of the states", "program": "our DFT code", "known_error": "In our tests on eleven compounds of Cr to Ni, VASP's U, which acts on other orbitals than our DFT code's, gave the d states 1 to 9 points more of the valence edge, in one made the lowest empty state another band's, and moved the d states' centre up by up to 0.4 eV and the anion's p down by up to 0.6 in the five where those were compared, while another choice of orbitals often changes a share by 10 to 60% of itself."}, "notes": ["Our DFT code projects the states on free atoms' orbitals, made orthogonal by Löwdin's method, and our own script averages over energy, so counts and shares are approximate.", "A shell's centre is the mean energy of the middle 80% of its filled states, over all its element's atoms, and its marks are the means around their 10% and 90% points. Its count includes its share of the bonds, so a formally empty shell has one too.", "Energies are from the valence-band top, and states are counted down to −12 eV, or −17 for Cl 3p. A shell may have gaps between its marks, so its centre is a mean and needn't be a level. Weight in a distant band can pull a mark far out, and the centre too.", "The U lowers the filled states of the shell that it acts on and raises the empty ones, so these figures depend on its size.", "The shares of the highest filled and the lowest empty state are means over any states that are degenerate with them. Those within 0.3 eV can differ, since a flatter band nearby can outweigh that state.", "The rest of the states lies in shells that aren't named, such as most elements' outer s, or in no orbital, as between the atoms. Most metals' empty p shells aren't projected on, so their neighbours' counts and shares take in part of that weight.", "These states are calculated without spin–orbit coupling, which would split Ir 5d.", "The remaining notes are on the crystal's structure and ground state.", "In our tests on five chlorides and bromides, the gap in r²SCAN with a U was up to 1.5 eV too narrow.", "With spin–orbit coupling a gap in r²SCAN+U+rVV10 is usually too narrow, so it needn't be nearer the real one than the gap without.", "r²SCAN+U+rVV10 can choose the wrong magnetic order, or give one to a crystal that really has none."], "values": {"filled_shells": {"Fe 3d": {"electrons_per_atom": 5.8, "centre_eV": -6.8, "lower_mark_eV": -7.4, "upper_mark_eV": -2.8}, "Ir 5d": {"electrons_per_atom": 7.4, "centre_eV": -2.27, "lower_mark_eV": -5.3, "upper_mark_eV": -0.1}, "Cl 3p": {"electrons_per_atom": 5.4, "centre_eV": -3.28, "lower_mark_eV": -5.4, "upper_mark_eV": -1.3}}, "shares_within_0.3_eV_of_the_valence_band_top_percent": {"Ir 5d": 58, "Cl 3p": 39, "Fe 3d": 2, "the rest": 1}, "shares_within_0.3_eV_of_the_conduction_band_bottom_percent": {"Fe 3d": 84, "Cl 3p": 12, "Ir 5d": 2, "the rest": 1}, "shares_of_the_highest_filled_state_percent": {"Ir 5d": 55, "Cl 3p": 41, "Fe 3d": 3, "the rest": 1}, "shares_of_the_lowest_empty_state_percent": {"Fe 3d": 93, "Cl 3p": 4, "the rest": 2}}, "structure": {"cell": {"a": 6.015, "c": 11.417}, "sites": [["Fe", "2a", 0, 0, 0.25], ["Ir", "2c", "1/3", "2/3", 0.25], ["Cl", "12i", 0.0201, 0.3398, 0.1325]], "relaxed_in": "r²SCAN+U+rVV10 (U = 2.5 eV on Fe)", "starting_structure": "a calculated one, made by putting other elements into a structure from the Materials Project or the Crystallography Open Database and relaxing it with the learned potential PET-OMat"}, "ground_state": {"method": "r²SCAN+U+rVV10", "program": "our DFT code", "energy_above_hull_meV_per_atom": 0, "magnetic_order": "antiferromagnetic"}, "run_times": {"this_property": ["Our DFT code, r²SCAN+U+rVV10 single point with density of states (16 atoms, 75 k-points, 605-point k-mesh for the density of states, spin-polarised): 2.1 min on 16 vCPUs (Intel Xeon)."]}}